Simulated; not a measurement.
{"formula": "CsZnCrTe3", "space_group": "P2_1/m", "property": "Bader charges", "method": {"name": "r²SCAN+rVV10, with Bader's analysis of the density", "program": "our DFT code", "known_error": "In our tests on over 100 crystals, our DFT code's and VASP's mean charges of an element differed by 0.01 e in the median, and by about 0.3 e at most, in perchlorates, where our DFT code's match a calculation with all the electrons."}, "notes": ["Sites are numbered by element in the order of the structure's list, and are given only where an element's atoms differ by 0.05 e or more.", "A Bader charge is not an oxidation state: in a salt it's usually smaller, and in an alloy it also counts how the atoms share the space.", "Our own script averages the atoms' charges, and gives any maximum of the density on a bond between two like atoms of a non-metal or metalloid to those atoms.", "The values leave out spin–orbit coupling.", "The remaining notes are on the crystal's structure and ground state.", "Without a U, the gap in r²SCAN+rVV10 of a compound with moments on an open d shell can be several times too narrow.", "With spin–orbit coupling a gap in r²SCAN+rVV10 is usually too narrow, so it needn't be nearer the real one than the gap without.", "r²SCAN+rVV10 can choose the wrong magnetic order, or give one to a crystal that really has none."], "caution": "The crystal's structure or ground state is in some doubt; see the notes after the results.", "structure": {"cell": {"a": 9.599, "b": 4.176, "c": 10.629, "beta": 113.46}, "sites": [["Cs", "2e", 0.2263, 0.25, 0.2543], ["Zn", "2e", 0.0764, 0.25, 0.6056], ["Cr", "2e", 0.6694, 0.25, 0.1401], ["Te", "2e", 0.1348, 0.25, 0.8647], ["Te", "2e", 0.5208, 0.25, 0.8631], ["Te", "2e", 0.7742, 0.25, 0.4384]], "relaxed_in": "r²SCAN+rVV10", "starting_structure": "a calculated one from the Alexandria database"}, "values": {"mean_charges_e": {"Cs": 0.77, "Zn": 0.55, "Cr": 1.04, "Te": -0.79}, "charges_of_unlike_sites_e": {"Te1": -0.84, "Te2": -0.76, "Te3": -0.77}, "mean_basin_volumes_Å3": {"Cs": 38.9, "Zn": 15.5, "Cr": 12.8, "Te": 41.5}}, "ground_state": {"method": "r²SCAN+rVV10", "program": "our DFT code", "energy_above_hull_meV_per_atom": 29, "magnetic_order": "ferromagnetic", "kind_of_order_is_decided_in_this_method": false}, "notes_on_the_results": {"notes": ["The basins leave out 2% of the cell, where the density is under 0.001 electrons per bohr³.", "The remaining notes are on the crystal's structure and ground state.", "The magnetic order is undecided, since the lowest states are too close to rank with confidence.", "The gap depends on the order: in r²SCAN+rVV10 and on the same k-points, another state, with opposed spins and no net moment, has a gap that is 0.10 eV wider."]}, "run_times": {"this_property": ["Our DFT code, r²SCAN+rVV10 single point with Bader charges (12 atoms, 120 k-points, spin-polarised): 58 s on 16 vCPUs (Intel Xeon)."]}}